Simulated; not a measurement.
{"material": "β-Al₀.₅In₀.₅GaO₃/β-Al₀.₅In₀.₂₅Ga₁.₂₅O₃ on β-Al₀.₂₅In₀.₂₅Ga₁.₅O₃(010)", "family": "junctions of β-Ga₂O₃'s alloys", "design": {"substrate": "beta-Al0.25In0.25Ga1.5O3", "face": "010", "first": "beta-Al0.5In0.5GaO3", "second": "beta-Al0.5In0.25Ga1.25O3"}, "junction": "β-Al₀.₅In₀.₅GaO₃/β-Al₀.₅In₀.₂₅Ga₁.₂₅O₃ on β-Al₀.₂₅In₀.₂₅Ga₁.₅O₃(010)", "structure": "β-gallia", "substrate": "β-Al₀.₂₅In₀.₂₅Ga₁.₅O₃", "face": "(010)", "method": {"program": "dft", "version": "0.2.0 for most permittivities and relaxations of superlattices", "settings": "PAW at 520 eV. Each layer is relaxed in r²SCAN as a strained bulk crystal. Its band edges are those of a dielectric-dependent hybrid, which is PBE0 with its share of exact exchange set once to the inverse of the layer's electronic permittivity in r²SCAN. r²SCAN adds the shifts from a finer k-mesh and from spin–orbit coupling. The potentials at the atoms of an r²SCAN superlattice line up the two layers, whose middles are held while the interfaces relax, and the barriers are the mean of its two interfaces'."}, "check_against_measurements": {"summary": "The barrier for electrons was compared with 10 measured junctions of β-(Al,Ga)₂O₃ on β-Ga₂O₃ (Bhuiyan et al., 2020, 2021 and 2023; Wakabayashi et al., 2018), each a valence offset from photoemission plus measured gaps, with up to 52% Al, which was rounded to eighths. Its mean error was 0.07 eV in a value and 0.12 eV in a change between two junctions, but nine of the ten come from one laboratory and are uncertain by 0.15 to 0.2 eV, and four are on (100), which isn't offered here since its calculated value depends by up to 0.2 eV on where the alloy's cell is cut. The barrier for holes, on which the type of alignment rests, failed its check, and the face's effect, alloys with In or more Al, other substrates and the gaps are unchecked.", "properties": {"barrier for electrons": {"bar": "met", "least_change_taken_as_resolved": "0.2 eV"}}, "failed": {"barrier for holes": "an error in a change of 0.133 eV, against a bar of 0.06 and 0.125 for predicting no change"}}, "warnings": "An alloy is one small ordered cell, the interfaces are undoped, and the atoms don't vibrate. Whether a layer could be grown, or would relax its strain, separate or take another structure, is untested.", "definitions": "The barrier for electrons is the second layer's conduction edge less the first's, and that for holes is the first's valence edge less the second's. Of the four methods, the last is the result, and the only one that the check against measurements speaks of. The substrate only sets the lattice in the plane. Strain is positive under tension, against a lattice that in an alloy is interpolated linearly between calculated ones.", "barriers_from_the_first_layer_into_the_second_eV": {"r²SCAN": {"electrons": 0.268, "holes": 0.088}, "HSE06": {"electrons": 0.283, "holes": 0.1}, "dielectric-dependent hybrid": {"electrons": 0.296, "holes": 0.117}, "that hybrid with spin–orbit coupling": {"electrons": 0.296, "holes": 0.117}}, "calculated_alignment": "straddling (type I)", "layers": [{"material": "β-Al₀.₅In₀.₅GaO₃", "is_an_ordered_model_of_an_alloy": true, "strains_along_the_cell_vectors_in_the_plane_percent": [-0.49, -1.01], "principal_strains_in_the_plane_percent": [-1.33, -0.36], "strain_along_the_growth_percent": 0.54, "mean_bonds_A": {"In–O": 2.135, "Al–O": 1.968, "Ga–O in tetrahedra": 1.844}, "electronic_permittivity_r2scan": 3.62, "share_of_exact_exchange": 0.276, "orbitals_of_the_edges_r2scan": {"valence": {"O 2p": 0.985, "Ga 3d": 0.01}, "conduction": {"O 2s": 0.28, "O 2p": 0.088, "In 5s": 0.222, "In 5p": 0.012, "Al 3s": 0.074, "Ga 4s": 0.313, "Ga 4p": 0.007}}, "gap_eV": {"r²SCAN": 2.644, "HSE06": 3.717, "dielectric-dependent hybrid": 4.693, "that hybrid with spin–orbit coupling": 4.694}, "structure_before_relaxing_A": {"symbols": ["O", "O", "O", "O", "O", "O", "O", "O", "O", "O", "O", "O", "In", "In", "Al", "Al", "Ga", "Ga", "Ga", "Ga"], "cell": [[5.838, 0.0, 0.0], [-2.859369, 12.045265, 0.0], [0.0, 0.0, 3.115795]], "positions": [[0.170384, 1.987469, 0.0], [2.792123, 2.083831, 0.0], [0.082119, 5.974451, 0.0], [2.896512, 6.070814, 0.0], [0.186507, 9.961434, 0.0], [2.808247, 10.057796, 0.0], [4.326197, 0.048181, 1.557898], [1.616192, 3.938802, 1.557898], [4.237931, 4.035164, 1.557898], [-1.259301, 8.010101, 1.557898], [1.362438, 8.106463, 1.557898], [-1.347566, 11.997084, 1.557898], [3.032682, 4.09539, 0.0], [-0.054052, 7.949875, 0.0], [1.375633, 1.927242, 1.557898], [1.602998, 10.118023, 1.557898], [4.383867, 1.084074, 0.0], [-1.405236, 10.961191, 0.0], [0.024449, 4.938559, 1.557898], [2.954182, 7.106706, 1.557898]]}, "structure_after_relaxing_A": {"symbols": ["O", "O", "O", "O", "O", "O", "O", "O", "O", "O", "O", "O", "In", "In", "Al", "Al", "Ga", "Ga", "Ga", "Ga"], "cell": [[5.838, 0.0, 0.0], [-2.859369, 12.045265, 0.0], [0.0, 0.0, 3.116875]], "positions": [[0.19755, 1.831214, 0.0], [2.709065, 1.895804, 0.0], [0.106279, 5.847617, 0.0], [2.872351, 6.197648, 0.0], [0.269565, 10.149461, 0.0], [2.781081, 10.214051, 0.0], [4.354487, 0.038987, 1.558437], [1.489012, 3.72953, 1.558437], [4.329162, 3.92688, 1.558437], [-1.350531, 8.118385, 1.558437], [1.489618, 8.315735, 1.558437], [-1.375856, 12.006278, 1.558437], [2.966742, 4.04805, 0.0], [0.011889, 7.997214, 0.0], [1.320588, 1.782532, 1.558437], [1.658043, 10.262733, 1.558437], [4.371581, 1.024845, -0.0], [-1.392951, 11.02042, 0.0], [0.027801, 4.852412, 1.558437], [2.95083, 7.192853, 1.558437]]}}, {"material": "β-Al₀.₅In₀.₂₅Ga₁.₂₅O₃", "is_an_ordered_model_of_an_alloy": true, "strains_along_the_cell_vectors_in_the_plane_percent": [0.41, 0.45], "principal_strains_in_the_plane_percent": [0.41, 0.47], "strain_along_the_growth_percent": -0.52, "mean_bonds_A": {"In–O": 2.137, "Ga–O": 2.001, "Al–O": 1.959, "Ga–O in tetrahedra": 1.848}, "electronic_permittivity_r2scan": 3.6, "share_of_exact_exchange": 0.278, "orbitals_of_the_edges_r2scan": {"valence": {"O 2p": 0.983, "Ga 3d": 0.009}, "conduction": {"O 2s": 0.293, "O 2p": 0.064, "In 5s": 0.137, "Ga 4s": 0.416, "Ga 4p": 0.009, "Al 3s": 0.077}}, "gap_eV": {"r²SCAN": 3.001, "HSE06": 4.101, "dielectric-dependent hybrid": 5.106, "that hybrid with spin–orbit coupling": 5.107}, "structure_before_relaxing_A": {"symbols": ["O", "O", "O", "O", "O", "O", "O", "O", "O", "O", "O", "O", "In", "Ga", "Al", "Al", "Ga", "Ga", "Ga", "Ga"], "cell": [[5.838, 0.0, 0.0], [-2.859369, 12.045265, 0.0], [0.0, 0.0, 3.045969]], "positions": [[0.170384, 1.987469, 0.0], [2.792123, 2.083831, 0.0], [0.082119, 5.974451, 0.0], [2.896512, 6.070814, 0.0], [0.186507, 9.961434, 0.0], [2.808247, 10.057796, 0.0], [4.326197, 0.048181, 1.522984], [1.616192, 3.938802, 1.522984], [4.237931, 4.035164, 1.522984], [-1.259301, 8.010101, 1.522984], [1.362438, 8.106463, 1.522984], [-1.347566, 11.997084, 1.522984], [3.032682, 4.09539, 0.0], [-0.054052, 7.949875, 0.0], [1.375633, 1.927242, 1.522984], [1.602998, 10.118023, 1.522984], [4.383867, 1.084074, 0.0], [-1.405236, 10.961191, 0.0], [0.024449, 4.938559, 1.522984], [2.954182, 7.106706, 1.522984]]}, "structure_after_relaxing_A": {"symbols": ["O", "O", "O", "O", "O", "O", "O", "O", "O", "O", "O", "O", "In", "Ga", "Al", "Al", "Ga", "Ga", "Ga", "Ga"], "cell": [[5.838, 0.0, 0.0], [-2.859369, 12.045265, 0.0], [0.0, 0.0, 3.038124]], "positions": [[0.174836, 1.806929, -0.0], [2.703635, 1.915827, -0.0], [0.153538, 6.048798, 0.0], [2.939014, 6.240309, 0.0], [0.214106, 10.009766, 0.0], [2.752107, 10.102434, 0.0], [4.311026, -0.041532, 1.519062], [1.473747, 3.789321, 1.519062], [4.395945, 4.003462, 1.519062], [-1.200652, 8.077025, 1.519062], [1.397362, 8.241471, 1.519062], [-1.389246, 11.975524, 1.519062], [2.99049, 4.095928, 0.0], [0.006721, 8.017599, 0.0], [1.31342, 1.787705, 1.519062], [1.582292, 10.16519, 1.519062], [4.349807, 0.998919, -0.0], [-1.43283, 10.938972, -0.0], [0.059784, 5.004143, 1.519062], [2.991205, 7.274857, 1.519062]]}}], "superlattice": {"thicknesses_A": {"β-Al₀.₅In₀.₂₅Ga₁.₂₅O₃": 10.6, "β-Al₀.₅In₀.₅GaO₃": 10.9}, "atoms_held": [2, 5, 9, 12, 16, 19, 22, 25, 29, 32, 36, 39, 44, 47, 50, 53, 58, 61, 64, 67, 71, 74, 78, 81, 85, 88, 93, 96, 100, 103, 107, 110, 113, 116, 121, 124, 127, 130, 135, 138], "structure_before_relaxing_A": {"symbols": ["O", "O", "O", "O", "O", "O", "O", "O", "O", "O", "O", "O", "O", "O", "O", "O", "O", "O", "O", "O", "O", "O", "O", "O", "O", "O", "O", "O", "O", "O", "O", "O", "O", "O", "O", "O", "O", "O", "O", "O", "O", "O", "In", "In", "In", "In", "Ga", "Ga", "Ga", "Al", "Al", "Al", "Al", "Al", "Al", "Al", "Ga", "Ga", "Ga", "Ga", "Ga", "Ga", "Ga", "Ga", "Ga", "Ga", "Ga", "Ga", "Ga", "Ga", "O", "O", "O", "O", "O", "O", "O", "O", "O", "O", "O", "O", "O", "O", "O", "O", "O", "O", "O", "O", "O", "O", "O", "O", "O", "O", "O", "O", "O", "O", "O", "O", "O", "O", "O", "O", "O", "O", "O", "O", "O", "O", "In", "In", "In", "In", "In", "In", "In", "Al", "Al", "Al", "Al", "Al", "Al", "Al", "Ga", "Ga", "Ga", "Ga", "Ga", "Ga", "Ga", "Ga", "Ga", "Ga", "Ga", "Ga", "Ga", "Ga"], "cell": [[5.838, 0.0, 0.0], [-2.859369, 12.045265, 0.0], [0.0, 0.0, 21.542496]], "positions": [[0.174836, 1.806929, 0.0], [0.174836, 1.806929, 3.038124], [0.174836, 1.806929, 6.076248], [0.174836, 1.806929, 9.114372], [2.703635, 1.915827, 3.038124], [2.703635, 1.915827, 6.076248], [2.703635, 1.915827, 9.114372], [0.153538, 6.048798, 0.0], [0.153538, 6.048798, 3.038124], [0.153538, 6.048798, 6.076248], [0.153538, 6.048798, 9.114372], [2.939014, 6.240309, 3.038124], [2.939014, 6.240309, 6.076248], [2.939014, 6.240309, 9.114372], [0.214106, 10.009766, 0.0], [0.214106, 10.009766, 3.038124], [0.214106, 10.009766, 6.076248], [0.214106, 10.009766, 9.114372], [2.752107, 10.102434, 3.038124], [2.752107, 10.102434, 6.076248], [2.752107, 10.102434, 9.114372], [1.451657, 12.003733, 1.519062], [1.451657, 12.003733, 4.557186], [1.451657, 12.003733, 7.59531], [1.473747, 3.789321, 1.519062], [1.473747, 3.789321, 4.557186], [1.473747, 3.789321, 7.59531], [1.473747, 3.789321, 10.633434], [4.395945, 4.003462, 1.519062], [4.395945, 4.003462, 4.557186], [4.395945, 4.003462, 7.59531], [-1.200652, 8.077025, 1.519062], [-1.200652, 8.077025, 4.557186], [-1.200652, 8.077025, 7.59531], [-1.200652, 8.077025, 10.633434], [1.397362, 8.241471, 1.519062], [1.397362, 8.241471, 4.557186], [1.397362, 8.241471, 7.59531], [-1.389246, 11.975524, 1.519062], [-1.389246, 11.975524, 4.557186], [-1.389246, 11.975524, 7.59531], [-1.389246, 11.975524, 10.633434], [2.99049, 4.095928, 0.0], [2.99049, 4.095928, 3.038124], [2.99049, 4.095928, 6.076248], [2.99049, 4.095928, 9.114372], [0.006721, 8.017599, 3.038124], [0.006721, 8.017599, 6.076248], [0.006721, 8.017599, 9.114372], [1.31342, 1.787705, 1.519062], [1.31342, 1.787705, 4.557186], [1.31342, 1.787705, 7.59531], [1.582292, 10.16519, 1.519062], [1.582292, 10.16519, 4.557186], [1.582292, 10.16519, 7.59531], [1.582292, 10.16519, 10.633434], [4.349807, 0.998919, 0.0], [4.349807, 0.998919, 3.038124], [4.349807, 0.998919, 6.076248], [4.349807, 0.998919, 9.114372], [-1.43283, 10.938972, 3.038124], [-1.43283, 10.938972, 6.076248], [-1.43283, 10.938972, 9.114372], [0.059784, 5.004143, 1.519062], [0.059784, 5.004143, 4.557186], [0.059784, 5.004143, 7.59531], [2.991205, 7.274857, 1.519062], [2.991205, 7.274857, 4.557186], [2.991205, 7.274857, 7.59531], [2.991205, 7.274857, 10.633434], [0.19755, 1.831214, 12.191872], [0.19755, 1.831214, 15.308747], [0.19755, 1.831214, 18.425622], [2.709065, 1.895804, 12.191872], [2.709065, 1.895804, 15.308747], [2.709065, 1.895804, 18.425622], [2.709065, 1.895804, 0.0], [0.106279, 5.847617, 12.191872], [0.106279, 5.847617, 15.308747], [0.106279, 5.847617, 18.425622], [2.872351, 6.197648, 12.191872], [2.872351, 6.197648, 15.308747], [2.872351, 6.197648, 18.425622], [2.872351, 6.197648, 0.0], [0.269565, 10.149461, 12.191872], [0.269565, 10.149461, 15.308747], [0.269565, 10.149461, 18.425622], [2.781081, 10.214051, 12.191872], [2.781081, 10.214051, 15.308747], [2.781081, 10.214051, 18.425622], [2.781081, 10.214051, 0.0], [4.354487, 0.038987, 10.633434], [4.354487, 0.038987, 13.750309], [4.354487, 0.038987, 16.867184], [4.354487, 0.038987, 19.984059], [1.489012, 3.72953, 13.750309], [1.489012, 3.72953, 16.867184], [1.489012, 3.72953, 19.984059], [4.329162, 3.92688, 10.633434], [4.329162, 3.92688, 13.750309], [4.329162, 3.92688, 16.867184], [4.329162, 3.92688, 19.984059], [-1.350531, 8.118385, 13.750309], [-1.350531, 8.118385, 16.867184], [-1.350531, 8.118385, 19.984059], [1.489618, 8.315735, 10.633434], [1.489618, 8.315735, 13.750309], [1.489618, 8.315735, 16.867184], [1.489618, 8.315735, 19.984059], [-1.375856, 12.006278, 13.750309], [-1.375856, 12.006278, 16.867184], [-1.375856, 12.006278, 19.984059], [2.966742, 4.04805, 12.191872], [2.966742, 4.04805, 15.308747], [2.966742, 4.04805, 18.425622], [0.011889, 7.997214, 12.191872], [0.011889, 7.997214, 15.308747], [0.011889, 7.997214, 18.425622], [0.011889, 7.997214, 0.0], [1.320588, 1.782532, 10.633434], [1.320588, 1.782532, 13.750309], [1.320588, 1.782532, 16.867184], [1.320588, 1.782532, 19.984059], [1.658043, 10.262733, 13.750309], [1.658043, 10.262733, 16.867184], [1.658043, 10.262733, 19.984059], [4.371581, 1.024845, 12.191872], [4.371581, 1.024845, 15.308747], [4.371581, 1.024845, 18.425622], [-1.392951, 11.02042, 12.191872], [-1.392951, 11.02042, 15.308747], [-1.392951, 11.02042, 18.425622], [-1.392951, 11.02042, 0.0], [0.027801, 4.852412, 10.633434], [0.027801, 4.852412, 13.750309], [0.027801, 4.852412, 16.867184], [0.027801, 4.852412, 19.984059], [2.95083, 7.192853, 13.750309], [2.95083, 7.192853, 16.867184], [2.95083, 7.192853, 19.984059]]}, "structure_after_relaxing_A": {"symbols": ["O", "O", "O", "O", "O", "O", "O", "O", "O", "O", "O", "O", "O", "O", "O", "O", "O", "O", "O", "O", "O", "O", "O", "O", "O", "O", "O", "O", "O", "O", "O", "O", "O", "O", "O", "O", "O", "O", "O", "O", "O", "O", "In", "In", "In", "In", "Ga", "Ga", "Ga", "Al", "Al", "Al", "Al", "Al", "Al", "Al", "Ga", "Ga", "Ga", "Ga", "Ga", "Ga", "Ga", "Ga", "Ga", "Ga", "Ga", "Ga", "Ga", "Ga", "O", "O", "O", "O", "O", "O", "O", "O", "O", "O", "O", "O", "O", "O", "O", "O", "O", "O", "O", "O", "O", "O", "O", "O", "O", "O", "O", "O", "O", "O", "O", "O", "O", "O", "O", "O", "O", "O", "O", "O", "O", "O", "In", "In", "In", "In", "In", "In", "In", "Al", "Al", "Al", "Al", "Al", "Al", "Al", "Ga", "Ga", "Ga", "Ga", "Ga", "Ga", "Ga", "Ga", "Ga", "Ga", "Ga", "Ga", "Ga", "Ga"], "cell": [[5.838, 0.0, 0.0], [-2.859369, 12.045265, 0.0], [0.0, 0.0, 21.542496]], "positions": [[0.19019, 1.818795, -0.032843], [0.179457, 1.81888, 3.035545], [0.174836, 1.806929, 6.076248], [0.184874, 1.818475, 9.126522], [2.70512, 1.905477, 3.050255], [2.703635, 1.915827, 6.076248], [2.708909, 1.907469, 9.111212], [0.136163, 5.863205, -0.057864], [0.135494, 6.026717, 3.011385], [0.153538, 6.048798, 6.076248], [0.138587, 6.03026, 9.150487], [2.906647, 6.1984, 3.065976], [2.939014, 6.240309, 6.076248], [2.909214, 6.200384, 9.100377], [0.260915, 10.128709, -0.019232], [0.221245, 10.026321, 3.044713], [0.214106, 10.009766, 6.076248], [0.219961, 10.030466, 9.108812], [2.752582, 10.140026, 3.043973], [2.752107, 10.102434, 6.076248], [2.753683, 10.152613, 9.11903], [1.473696, 12.041852, 1.509386], [1.451657, 12.003733, 4.557186], [1.454384, 12.016396, 7.599473], [1.481684, 3.754689, 1.513646], [1.473747, 3.789321, 4.557186], [1.473842, 3.790015, 7.596433], [1.483565, 3.758011, 10.651306], [4.366739, 3.956821, 1.502064], [4.395945, 4.003462, 4.557186], [4.398946, 4.007416, 7.597381], [-1.281114, 8.104127, 1.664725], [-1.200652, 8.077025, 4.557186], [-1.202365, 8.065162, 7.576825], [-1.274364, 8.103319, 10.497885], [1.437837, 8.270942, 1.603781], [1.397362, 8.241471, 4.557186], [1.402537, 8.24268, 7.596276], [-1.384457, 11.988567, 1.515434], [-1.389246, 11.975524, 4.557186], [-1.38834, 11.979442, 7.59442], [-1.381353, 11.992505, 10.652027], [2.968647, 4.071835, -0.023752], [2.989093, 4.066263, 3.042095], [2.99049, 4.095928, 6.076248], [2.991676, 4.066632, 9.117336], [0.014615, 8.028146, 3.077749], [0.006721, 8.017599, 6.076248], [0.013317, 8.034135, 9.074043], [1.31735, 1.781552, 1.505672], [1.31342, 1.787705, 4.557186], [1.315465, 1.78626, 7.596084], [1.616128, 10.213748, 1.513346], [1.582292, 10.16519, 4.557186], [1.588126, 10.182654, 7.604074], [1.621207, 10.217219, 10.657543], [4.361906, 1.017867, -0.026665], [4.358296, 1.004985, 3.042803], [4.349807, 0.998919, 6.076248], [4.362279, 1.008589, 9.1227], [-1.42347, 10.946919, 3.033652], [-1.43283, 10.938972, 6.076248], [-1.42092, 10.958941, 9.126988], [0.045685, 4.922901, 1.526197], [0.059784, 5.004143, 4.557186], [0.063045, 5.008421, 7.605549], [2.969852, 7.23406, 1.557806], [2.991205, 7.274857, 4.557186], [2.991599, 7.261539, 7.59835], [2.971986, 7.238668, 10.610547], [0.191575, 1.820927, 12.204322], [0.19755, 1.831214, 15.308747], [0.194872, 1.831339, 18.417923], [2.708203, 1.90673, 12.187655], [2.709065, 1.895804, 15.308747], [2.706703, 1.892286, 18.421144], [2.705541, 1.901794, -0.017028], [0.138518, 5.864173, 12.228777], [0.106279, 5.847617, 15.308747], [0.107868, 5.850499, 18.414135], [2.91762, 6.241045, 12.17561], [2.872351, 6.197648, 15.308747], [2.87863, 6.200401, 18.426863], [2.917661, 6.232256, -0.001015], [0.261631, 10.131965, 12.191299], [0.269565, 10.149461, 15.308747], [0.271488, 10.145382, 18.414953], [2.778124, 10.166926, 12.19462], [2.781081, 10.214051, 15.308747], [2.782285, 10.202375, 18.416373], [2.775978, 10.160411, -0.020318], [4.334707, 0.000307, 10.659283], [4.3524, 0.027298, 13.753316], [4.354487, 0.038987, 16.867184], [4.352146, 0.021807, 19.968572], [1.491986, 3.72853, 13.751493], [1.489012, 3.72953, 16.867184], [1.490939, 3.726559, 19.968182], [4.365218, 3.966862, 10.663489], [4.327686, 3.924701, 13.752285], [4.329162, 3.92688, 16.867184], [4.331111, 3.915278, 19.966138], [-1.346157, 8.131782, 13.737537], [-1.350531, 8.118385, 16.867184], [-1.354963, 8.143879, 19.9891], [1.439799, 8.277941, 10.562569], [1.478018, 8.311596, 13.74416], [1.489618, 8.315735, 16.867184], [1.474997, 8.308332, 19.980767], [-1.376613, 12.003364, 13.749884], [-1.375856, 12.006278, 16.867184], [-1.378826, 11.997663, 19.968208], [2.969031, 4.078284, 12.194346], [2.966742, 4.04805, 15.308747], [2.964809, 4.050095, 18.417473], [-0.004302, 7.986527, 12.153178], [0.011889, 7.997214, 15.308747], [0.006997, 7.992863, 18.428262], [-0.00704, 7.983767, 0.020774], [1.319019, 1.786471, 10.662421], [1.320302, 1.783879, 13.752919], [1.320588, 1.782532, 16.867184], [1.32227, 1.778607, 19.966636], [1.64974, 10.246576, 13.759058], [1.658043, 10.262733, 16.867184], [1.647946, 10.243407, 19.964774], [4.362803, 1.018786, 12.201155], [4.371581, 1.024845, 15.308747], [4.370129, 1.024633, 18.420952], [-1.405978, 11.003236, 12.204324], [-1.392951, 11.02042, 15.308747], [-1.393184, 11.008728, 18.41441], [-1.408627, 10.995765, -0.032384], [0.047333, 4.929292, 10.640531], [0.027618, 4.847212, 13.759556], [0.027801, 4.852412, 16.867184], [0.027155, 4.841892, 19.959532], [2.951039, 7.206991, 13.751848], [2.95083, 7.192853, 16.867184], [2.949072, 7.209598, 19.976825]]}}, "run_times": ["r²SCAN relaxation of a strained layer in the DFT code, 2 runs (20 atoms): 25 to 33 s each on 16 vCPUs (AMD EPYC).", "r²SCAN bands and permittivity of a strained layer in the DFT code, 2 runs (20 atoms): 116 to 136 s each on 16 vCPUs (AMD EPYC).", "r²SCAN, HSE06, dielectric-dependent hybrid and spin–orbit levels of a strained layer in the DFT code, 2 runs (20 atoms): 67 to 75 s each on 16 vCPUs (AMD EPYC).", "r²SCAN relaxation of the superlattice (140 atoms): 165 s on 16 vCPUs (AMD EPYC)."]}